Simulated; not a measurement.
{"formula": "Y3Ga5O12", "space_group": "Ia-3d", "property": "point defect", "of": {"defect": "N on O's site"}, "method": {"name": "r²SCAN supercell at one k-point, searched from several starting structures in PBEsol, relaxed in VASP, given its energies by single points in our DFT code, corrected for its size, and set against HSE06's band edges", "program": "VASP 6.6.1 for the supercells' structures, with our DFT code for their energies, our DFT code for the band edges and the permittivity, and pydefect 0.10.1 for the correction", "known_error": "Twenty-four acceptors' levels were 0.26 eV from measured ones on average, and mostly too deep; formation energies were 0.5 eV off for Schottky and Frenkel pairs, nearly all in halides, and a like calculation of neutral oxygen vacancies was 0.8 eV off. All those tests but the oxygen vacancies' had VASP's energies for the supercells, and not our DFT code's. The cells weren't relaxed again in our DFT code, which would usually change the energies only slightly. A capture's relaxation and emission peak are more sensitive to that."}, "notes": ["The remaining notes are on the crystal's structure and ground state.", "The gap in r²SCAN is typically 20 to 30% too narrow, by our tests."], "values": {"host_band_gap_eV": 5.35, "stable_charges": null, "transition_levels": [{"charges": "+3/+2", "above_valence_band_eV": null, "below_conduction_band_eV": null}, {"charges": "+2/0", "above_valence_band_eV": null, "below_conduction_band_eV": null}, {"charges": "0/-1", "above_valence_band_eV": 2.53, "below_conduction_band_eV": 2.82}], "formation_energy_with_fermi_level_at_valence_band_top_eV": {"+3": null, "+2": null, "+1": null, "0": 2.81, "-1": 5.34}, "formation_energy_with_fermi_level_in_mid_gap_eV": 2.67, "growth_for_these_energies": {"favours_the_defect": "most", "chemical_potentials_from_elements_at_0_K_eV": {"N": -1.03, "O": -3.46}, "in_equilibrium_with": ["N₂ gas at 1000 K and 1 bar", "solid GaN from the Materials Project", "solid Y₂O₃ from the Materials Project"]}, "unpaired_electrons": {"+3": null, "+2": null, "0": 1, "-1": 0}, "capture_of_a_carrier": {"charge_before": 0, "captures": "electron", "zero_phonon_line_eV": 2.81, "relaxation_energy_eV": null, "mean_phonon_energy_meV": null, "huang_rhys_factor": null, "classical_barrier_to_nonradiative_capture_eV": null, "emission_peak_if_radiative_eV": null, "emission_width_at_300_K_eV": null}}, "structure": {"cell": {"a": 12.282}, "sites": [["Y", "24c", 0.125, 0, 0.25], ["Ga", "16a", 0, 0, 0], ["Ga", "24d", 0.375, 0, 0.25], ["O", "96h", 0.0276, 0.0552, 0.6499]], "relaxed_in": "r²SCAN", "starting_structure": "a measured one from the Crystallography Open Database"}, "ground_state": {"method": "r²SCAN", "program": "our DFT code", "energy_above_hull_meV_per_atom": 0, "magnetic_order": "none"}, "notes_on_the_results": {"notes": ["Charges from +3 to −1 were calculated, in a supercell of 80 atoms whose images lie 10.6 Å apart. There, at one mean-value k-point, away from Γ, VASP relaxed 14 defect structures with PBEsol, and then, with r²SCAN, the best at each charge that the defect held. A relaxation stops, often at its first step in the second functional, once it is predicted to gain under 4 meV more in the first or 8 meV in the second, and that gain is counted. One that runs out of steps may have up to 50 meV left. The size correction (after Kumagai and Oba) uses a static permittivity of 12.5.", "Aligned by the mean electrostatic potential, HSE06's valence-band top lies 0.77 eV below r²SCAN's, and its conduction-band bottom 0.32 eV above r²SCAN's, whose gap is 4.25 eV with the supercell's settings. Unless it is said below, a deep level stays put while those edges move, so its depth changes by that edge's shift.", "The formation energies and levels are from single points in our DFT code with r²SCAN, at the same k-point, on the structures that VASP relaxed: the perfect cell's and the defect's at charges of +3, +2, +1, 0 and −1. The elements' energies are our DFT code's too, as the chemical potentials are. The structures, the spins, the orbitals that decide which states count and the relaxation that follows a capture are VASP's. So are r²SCAN's own gap and band edges above.", "A charge between +2 and 0 may be stable too.", "At a charge of −1, it has 2 Ga at 1.83 to 1.92 Å and 2 Y at 2.30 Å, where O had 2 Ga at 1.84 to 1.99 Å and 2 Y at 2.34 to 2.44 Å. At a charge of 0, with one unpaired electron and 70% of the atoms' spin on one N, it has 2 Ga at 1.88 to 1.99 Å and 2 Y at 2.40 to 2.52 Å, where O had 2 Ga at 1.84 to 1.99 Å and 2 Y at 2.34 to 2.44 Å. At a charge of +2, with one unpaired electron and 64% of the atoms' spin on one N, it has 1 O at 1.39 Å and 2 Ga at 1.95 to 2.15 Å, where O had 2 Ga at 1.84 to 1.99 Å and 2 Y at 2.34 to 2.44 Å (of which 2 Y are now 2.69 to 3.13 Å away), and lies 0.7 Å off the site, and one O atom has moved 1.0 Å towards the defect's site. At a charge of +3, with two unpaired electrons and 80% of the atoms' spin on one N and one O, it has 1 O at 1.29 Å, where O had 2 Ga at 1.84 to 1.99 Å and 2 Y at 2.34 to 2.44 Å (of which 2 Y are now 2.66 to 3.27 Å away and 2 Ga are now 2.08 to 2.48 Å away), and lies 0.9 Å off the site, and one O atom has moved 0.9 Å towards the defect's site.", "At a charge of 0 the defect can capture an electron from the conduction-band bottom, which frees 2.81 eV. The energy that the atoms then give to phonons is too sensitive to the small forces that were left on the initial structure, so it isn't given, and nor is what follows from it. Any error in HSE06's gap passes into these energies.", "N₂ and O₂ are taken as no richer than at 1000 K and 1 bar, and all else is at 0 K. With the Fermi level near enough to the valence-band top its energy is below zero, so it would form until it had pushed the Fermi level back.", "No charge more positive than +3 was calculated, though it may reach one, so a level may be missing, and the formation energy too high. Each charge's spin was chosen in PBEsol, at a k-point that splits degenerate levels, so a higher one may be the true one. Only the nearest neighbours are listed, so longer bonds may be left out. HSE06 often makes so wide a gap too narrow, by a few tenths of an eV or, in the widest, by over 2 eV, so levels may lie further from one edge or both than is given, and one just inside the true gap may be missed. The edges' error also passes into the formation energies of charged states, and of those with a shallow or localised carrier.", "With two or more holes, this defect may have a lower structure than the search found, since the atoms around it can then bond or move in more ways than were tried. So the values that this is likeliest to change aren't given, and the others are for the structures that were found."]}, "run_times": {"this_property": ["Our DFT code, r²SCAN single point (80 atoms, 3×3×3 k-mesh): 10 s on 16 vCPUs (AMD EPYC).", "Our DFT code, r²SCAN single point, 6 runs (80 atoms, 1 k-point): from 21 s to 50 s (spin-polarised, charged cell) on 4 vCPUs (Intel Xeon), summing to 3.4 min.", "Our DFT code, HSE06 single point (80 atoms, 2×2×2 k-mesh): 2.6 min on 32 vCPUs (AMD EPYC).", "Our DFT code, r²SCAN single point with band energies (80 atoms, 3×3×3 k-mesh, bands at 4 k-points): 16 s on 16 vCPUs (AMD EPYC).", "Our DFT code, r²SCAN DFPT Γ-point phonons, permittivity and Born charges with their ground state (80 atoms, 3×3×3 k-mesh, further k-points of its own for the field's response): 7.0 min on 16 vCPUs (AMD EPYC).", "pydefect, finite-size charge corrections, 17 runs: 2 to 3 s each on 4 vCPUs (AMD EPYC), summing to 39 s.", "Its runs, timed or not, include those on the perfect crystal, and any on an element, but not those behind its hull of competing phases."]}}